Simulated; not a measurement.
{"material": "amorphous Zr₅₇Si₄₃ oxide", "family": "amorphous high-κ oxides", "design": {"base": "Zr", "second": "Si", "second_percent": 43, "third": null, "third_percent": 0, "fourth": null, "fourth_percent": 0, "nitrogen": 0}, "nominal_atomic_percent": {"O": 66.67, "Si": 14.33, "Zr": 19.0}, "method": "The learned potential PET-MAD-S 1.6 cooled 6 melts of about 100 atoms (starting temperature 3900 to 4300 K) at 87 to 95 K/ps, with its pressure corrected to DFT's, to 45% of their starting temperature, and then to 300 K in a few ps. r²SCAN+rVV10 then relaxed each glass's atoms and volume at 0 K. Springs kept the hot anions from pairing. So fast a quench leaves more disorder than a real glass has, and the composition may really crystallise or unmix. VASP then calculated the cells in r²SCAN+rVV10 at one k-point, without spin. A cell counts as relaxed if no force is over 0.15 eV/Å. A learned potential proposes how the ions follow a strain or a field, and directions in which it slides are pinned. That can leave one cell's modulus a fifth too high. The moduli are Voigt's averages, an upper bound. Neighbours are counted within 1.32 times the cation's usual distance to its three nearest anions, and their means are over the cations. The mean bond length averages each kind of bond's median. The formation energy is from the elements' crystals and molecules, whose runs had their own cutoff and k-meshes, with no correction. The electrons' responses are plain r²SCAN's. The spectrum is of independent electrons on a finer mesh, with the empty bands raised by HSE06's shift. Tauc's line is fitted where α is 30,000 to 200,000 per cm, and no gap is given where it ends well below the cells' lowest transitions. The index is at 633 nm, from ε∞ in a finite field, with that spectrum's dispersion.", "check_against_measurements": {"summary": "Against measurements on dense films and bulk glasses of oxides and oxynitrides, this method's mean error, and its root-mean-square error in a change, were: density 1% low and 5% (45 cases); Young's modulus 18% low and 21% (29 cases); index 1% high and 3% (34 cases); dielectric constant κ 3% low and 37% (76 cases); Tauc gap 13% low and 23% (31 cases, and 1 with no value). Over amorphous materials of all sorts, they were 1% high and 2% for 50 bond lengths, and 1% high and 13% for 53 coordination numbers. No formation energy or thermal conductivity was compared.", "properties": {"density": {"bar": "met", "least_change_taken_as_resolved": "12%"}, "Young's modulus": {"bar": "missed, with an error in a change of 21% (23% among films), against a bar of 11% and 64% for predicting no change", "least_change_taken_as_resolved": "26%"}, "refractive index": {"bar": "missed, with an error in a change of 4.1% among films, against a bar of 3.5% and 19% for predicting no change", "least_change_taken_as_resolved": "7%"}, "dielectric constant κ": {"bar": "missed, with an error in a change of 37% (45% among films), against a bar of 15% and 90% for predicting no change", "least_change_taken_as_resolved": "57%"}, "Tauc gap": {"bar": "missed, with an error in a change of 23%, against a bar of 9% and 39% for predicting no change", "least_change_taken_as_resolved": "26%"}, "mean bond length": {"bar": "missed, with an error in a change of 2.7% among films, against a bar of 2% and 22% for predicting no change", "least_change_taken_as_resolved": "4%"}, "mean coordination number": {"bar": "missed, with an error in a change of 13% (15% among films), against a bar of 10% and 69% for predicting no change", "least_change_taken_as_resolved": "17%"}}}, "known_limit": "In the comparison with measurements, five of nine films with much La or Zr had a calculated κ of 1.6 to 1.8 times the measured one, though two of LaLuO₃ had a third too little. So a rise in κ that comes from adding either may not be real.", "density_g_per_cm3": {"mean": 4.052, "standard_error": 0.072, "cells": 6}, "youngs_modulus_gpa": {"mean": 97.716, "standard_error": 8.3, "cells": 6}, "refractive_index": {"mean": 1.874, "standard_error": 0.024, "cells": 4}, "static_dielectric_constant": {"mean": 12.297, "standard_error": 0.804, "cells": 4}, "tauc_gap_ev": {"mean": 5.425, "standard_error": 0.076, "cells": 4}, "mean_coordination": {"mean": 5.28, "standard_error": 0.056, "cells": 6}, "mean_bond_length_angstrom": {"mean": 1.968, "standard_error": 0.004, "cells": 6}, "formation_energy_ev_per_atom": {"mean": -3.323, "standard_error": 0.007, "cells": 6}, "reuss_lower_bound_on_youngs_modulus_gpa": 89.005, "neighbours": {"O": {"Si": {"number": 0.868, "median_distance_angstrom": 1.627}, "Zr": {"number": 1.772, "median_distance_angstrom": 2.135}}, "Si": {"O": {"number": 4.035, "median_distance_angstrom": 1.627}}, "Zr": {"O": {"number": 6.219, "median_distance_angstrom": 2.135}}}, "spectrum": {"note": "Near and below the gap it includes the defect states that so fast a quench leaves.", "photon_energy_ev": [4.4, 4.9, 5.4, 5.9, 6.4, 6.9, 7.4, 7.9, 8.4], "epsilon_2": [0.0, 0.001, 0.013, 0.286, 0.994, 2.288, 3.099, 3.575, 3.707]}, "notes_on_the_results": {"remarks": ["HSE06's highest filled and lowest empty levels at Γ, which may be a defect's, lie 5.28, 4.84, 5.63, 5.50 eV apart in the cells. It puts the six levels on each side of the gap 1.18 eV further apart, on average, than r²SCAN does.", "Tauc's line is fitted to the cells' mean r²SCAN spectrum of independent electrons, raised by that much, where α is 30,000 to 200,000 cm⁻¹. α first reaches 10,000 cm⁻¹ at 5.65 eV and 100,000 cm⁻¹ at 6.30 eV.", "The cells' own indices are 1.903, 1.916, 1.811, 1.863, and those cells' mean density is 4.022 g/cm³."]}, "run_times": ["melt and quench on the learned potential PET-MAD-S 1.6 (with VASP's single points, to correct its pressure), 6 runs (99 to 102 atoms): 5,813 to 8,524 s each on 4 vCPUs (AMD EPYC).", "r²SCAN+rVV10 relaxation in VASP, 6 runs (99 to 102 atoms): 285 to 832 s each on 16 vCPUs (AMD EPYC, Intel Xeon).", "r²SCAN response to a field in VASP, 4 runs (99 to 102 atoms): 1,248 to 2,572 s each on 16 vCPUs (AMD EPYC).", "r²SCAN+rVV10 force constants in VASP, 4 runs (99 to 102 atoms): 447 to 825 s each on 16 vCPUs (AMD EPYC, Intel Xeon).", "r²SCAN+rVV10 elastic constants in VASP, 6 runs (99 to 102 atoms): 599 to 2,055 s each on 16 vCPUs (AMD EPYC, Intel Xeon).", "HSE06 levels in VASP, 4 runs (99 to 102 atoms): 162 to 342 s each on 16 vCPUs (AMD EPYC, Intel Xeon).", "r²SCAN optical spectrum in VASP, 4 runs (99 to 102 atoms): 562 to 1,940 s each on 16 vCPUs (AMD EPYC)."]}